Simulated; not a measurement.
{"formula": "Cr3PdPt12", "space_group": "P4/mmm", "property": "electric field gradients and quadrupole couplings", "method": {"name": "r²SCAN", "program": "dft", "known_error": "In our tests on 74 crystals, none a known magnet or with a U, 83 quadrupole couplings lay typically 10% from the measured ones, but small ones can be far off, and in four salts with nearly degenerate d orbitals Fe's Mössbauer splittings were mostly 1.6 to 3 times too large."}, "notes": ["Spin–orbit coupling is left out, which can move the gradients at and beside Pt. In our tests it moved some heavy elements' by next to nothing, and Bi's in Bi₂Se₃ by over half.", "The gradients are those of the magnetic state, whose order, uneven filling of the orbitals or slight distortion can give a site a gradient or an asymmetry that the structure's symmetry forbids.", "The remaining notes are on the crystal's structure and ground state.", "r²SCAN can give a metal moments that are too large, or that the real one lacks, and can choose the wrong order."], "caution": "Some of these results are doubtful; see the notes after them.", "values": {"sites": null}, "structure": {"cell": {"a": 3.907, "c": 15.654}, "sites": [["Cr", "1a", 0, 0, 0], ["Cr", "2g", 0, 0, 0.2503], ["Pd", "1b", 0, 0, 0.5], ["Pt", "1c", 0.5, 0.5, 0], ["Pt", "1d", 0.5, 0.5, 0.5], ["Pt", "2h", 0.5, 0.5, 0.2485], ["Pt", "4i", 0, 0.5, 0.1249], ["Pt", "4i", 0, 0.5, 0.3715]], "relaxed_in": "r²SCAN", "starting_structure": "a guess, made by putting other elements into another crystal's structure, and relaxing or resizing it with learned potentials"}, "ground_state": {"method": "r²SCAN", "program": "dft", "energy_above_hull_meV_per_atom": 0, "magnetic_order": "antiferromagnetic"}, "notes_on_the_results": {"notes": ["The gradients are for atoms at rest. Vzz is the tensor's principal value of largest size, in 10²¹ V/m², and η its asymmetry. A site's number counts its element's sites in the structure's order. None is given as a value, since a gradient at Pt didn't settle.", "At Pt1, Vzz = −5.91 along c and η = 0.", "The gradient at Pt2 didn't settle, since its Vzz of about +0.89 changes by 0.50 on a coarser mesh of k-points.", "At Pt3, Vzz = −5.93 along c and η = 0.", "At Pt4, Vzz = −5.95 at right angles to c and η = 0.00.", "At Pt5, Vzz = −2.61 at right angles to c and η = 0.37.", "By Löwdin's projections, Pt1's d orbitals hold 8.97 electrons, and dxy + dx²−y² − (dxz + dyz)/2 − dz² is +0.06, with z along the axis of Vzz; Pt3's d orbitals hold 8.96 electrons, and dxy + dx²−y² − (dxz + dyz)/2 − dz² is +0.08, with z along the axis of Vzz; Pt4's d orbitals hold 8.97 electrons, and dxy + dx²−y² − (dxz + dyz)/2 − dz² is +0.07, with z along the axis of Vzz. These counts move charge from anions to cations, so they compare only between sites with like neighbours, and to about 0.03 electron. A positive imbalance makes Vzz more positive, but uneven p orbitals, which aren't counted, often outweigh it.", "Vzz at other sites: Cr1 −0.50, Cr2 +0.58, Pd −1.83. Vzz at Pd is unsure, since it changes much with the k-points.", "At another element's site that isn't called unsure, a coarser mesh of k-points may change the gradient by up to a quarter, or by 0.04 × 10²¹ V/m² where it is small."]}, "run_times": {"this_property": ["r²SCAN single point with electric field gradients, 2 runs (32 atoms, spin-polarised, 800 eV cutoff): 85 s (128 k-points) and 2.8 min (200 k-points) on 16 vCPUs.", "r²SCAN single point (32 atoms, 432 k-points, spin-polarised): 4.8 min on 16 vCPUs (Intel Xeon).", "Together these used 2.4 vCPU-hours."]}}